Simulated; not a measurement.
{"formula": "CaZn3V4O12", "space_group": "P-1", "property": "band gap", "method": {"name": "HSE06, without phonons or spin–orbit coupling", "program": "dft", "known_error": "In our tests on seven magnetic oxides of Ti or V, HSE06's gap was 0.9 to 2.2 eV wider than the measured one."}, "notes": ["The least direct gap is taken within one spin.", "HSE06's band edges were sought on its k-mesh, at points where the ground state's bands lie at or near their edges, and where its own levels pointed to a narrower gap. So a place that symmetry doesn't fix is usually taken from those bands, and is only rough.", "HSE06 can hold up moments and open a false gap in a compound that is really a metal, as many with one d electron or a mixed valence are.", "Coordinates of k are in the reciprocal axes of the conventional cell.", "The remaining notes are on the crystal's structure and ground state.", "The crystal's structure is within 0.1 Å of space group R-3.", "r²SCAN+U can choose the wrong magnetic order, or give one to a crystal that really has none.", "A U can give moments to a compound with one d electron that really has none, as it does the metal SrVO₃, and VO₂, whose ions really pair.", "With a U, an order of the d orbitals can distort a crystal far more than it really does."], "structure": {"cell": {"a": 6.355, "b": 6.359, "c": 6.374, "alpha": 109.54, "beta": 109.45, "gamma": 109.22}, "sites": [["Ca", "1a", 0, 0, 0], ["Zn", "1e", 0.5, 0.5, 0], ["Zn", "1f", 0.5, 0, 0.5], ["Zn", "1g", 0, 0.5, 0.5], ["V", "1b", 0, 0, 0.5], ["V", "1c", 0, 0.5, 0], ["V", "1d", 0.5, 0, 0], ["V", "1h", 0.5, 0.5, 0.5], ["O", "2i", 0.1063, 0.2888, 0.7994], ["O", "2i", 0.185, 0.4822, 0.3021], ["O", "2i", 0.1995, 0.8907, 0.7101], ["O", "2i", 0.2887, 0.7977, 0.1042], ["O", "2i", 0.3033, 0.181, 0.4834], ["O", "2i", 0.4808, 0.3034, 0.1828]], "relaxed_in": "r²SCAN+U (U = 1 eV on V)", "starting_structure": "a calculated one from the Open Quantum Materials Database"}, "values": {"band_gap_eV": 2.09, "gap_type": "indirect", "valence_top_at": "near k = (0.1, 0.19, −0.05)", "conduction_bottom_at": "zone-boundary point k = (0.5, 0.5, −0.5)", "least_direct_gap_eV": 2.2, "least_direct_gap_at": "near k = (0.18, 0.14, −0.11)", "sizes_of_the_largest_moments_within_atomic_spheres_μB": {"V": 0.82}}, "ground_state": {"method": "r²SCAN+U", "program": "dft", "energy_above_hull_meV_per_atom": 67, "band_gap_eV": 0.69, "magnetic_order": "ferromagnetic"}, "notes_on_the_results": {"notes": ["Both edges belong to the majority spin.", "The remaining notes are on the crystal's structure and ground state.", "The crystal's relaxation began in space group Im-3 with 20 atoms in the primitive cell, and didn't keep that symmetry."]}, "run_times": {"this_property": ["HSE06 single point with band energies (20 atoms, 48 k-points, bands at 8 k-points, spin-polarised): 2.2 min on 16 vCPUs (AMD EPYC)."]}}